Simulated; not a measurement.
{"fragment": "CH3", "formula": "CH3", "covered_by": "CO*, 12 in the cell, or 8.9 a nm²", "face": "Ru(10-15)", "about": "Part of a network of reactions for the thermal atomic layer deposition of Ru on itself. The slab was cut from the crystal at rev-vdW-DF2's lattice (a = 2.711, c = 4.276 Å), and is 7.2 Å thick, with its lowest 50% of atoms held. It has narrow (0001) terraces, between steps of both close-packed sorts. In rev-vdW-DF2's tests of this slab with Cl, CO and an adatom, a finer k-mesh than the energies' moved an energy of adsorption by up to 0.01 eV (0.6%), a wider cell (where the site was the same) by 0.01 eV (0.6%), and more held layers by 0.13 eV (7.0%), where the percentages are of those energies' mean size.", "method": "Plane-wave PAW DFT in our DFT code. rev-vdW-DF2 made the structures and vibrations, from starts that learned potentials proposed, and r²SCAN+rVV10, optB88-vdW and RPBE are single points on those structures. optB88-vdW is close kin to rev-vdW-DF2, so their agreement shows little. RPBE has no dispersion, so it binds large fragments too weakly, to the slab and to each other. A star marks what is adsorbed. Energies are electronic, with no zero-point energy unless they say so. PET-MAD ran with D3 dispersion. The slab is Ru80, with its lowest 40 atoms held, in a cell of 1.35 nm² by 22.5 Å, with a dipole correction. Its k-mesh is 2×2 shifted for structures and 3×3 for energies, which are extrapolated from a Gaussian smearing of 0.2 eV. Each energy had a search for lower electronic states. rev-vdW-DF2's also tested for a magnet, and the other methods have spin only where it found one. In a bond or a structure the slab's atoms are marked (s) and the layer's (l), and z is from the slab's highest atom under the layer alone. Atoms count as bonded within 1.22 times the sum of their covalent radii plus 0.1 Å, and hollows of different stacking aren't told apart. Wavenumbers are with the slab held still, so by the reduced mass the stretch of a bond to one of its atoms is too low, by up to about half where that atom is much the lighter. The layer is held still too, so the stretch of a heavy atom's bond to one of its light atoms can be several times too low. The layer's copies are spectators, and whatever the equation names is added to them. Every structure has that same count, which stay whole on the slab but are arranged anew, and its energy is taken against the layer alone, as its own search arranged it, which needn't be the lowest way. What is added can squeeze the spectators into the rest of a small cell, which can cost more than on a wide face at this coverage. Only a metal atom that is added, bare or in a complex, may bond to spectators, and not if one of its ligands is their like. Any other bond to one counts as another species, and so as another step. Whether such a layer would form, or last at a process's temperature, isn't tested here.", "the_layer_alone_in_rev-vdW-DF2": {"copies_by_their_bonds": {"C to 2 Ru": 8, "C to 1 Ru": 4}}, "known_errors": ["Against 9 binding energies of H, O and small molecules on Ru, Rh and Ir, derived from measurements, the mean absolute error was 0.33 eV (29% of the mean size) in rev-vdW-DF2, 0.49 (43%) in r²SCAN+rVV10, 0.33 (29%) in optB88-vdW and 0.29 (25%) in RPBE. In rev-vdW-DF2, all of them were too strong. RPBE's error is mostly that of NH₃ and two alkanes, which it binds too weakly or not at all. In rev-vdW-DF2, 7 differences between them of over 0.2 eV (0.61 on average) were 25% off, and 100% had the right sign. So rev-vdW-DF2 missed our pass mark (0.2 eV and 25%, with differences under 50% off and 85% right in sign). Trends between faces are barely tested. No measured case had a halogen, a precursor or a large ligand, or was on Mo or a compound.", "That check is of clean faces. Among spectators only two values were checked, water's binding among O on Ru and CO's barrier to burning among O on Rh (with 0.44 of a layer, against the measured 0.5), and the mean absolute error was 0.18 eV (20% of the mean size) in rev-vdW-DF2, 0.33 (37%) in r²SCAN+rVV10, 0.18 (21%) in optB88-vdW and 0.27 (30%) in RPBE. These are too few for a pass.", "A lower arrangement may exist. A fragment that is no step's reactant has seldom had such a start.", "Of 161 random states and tops on covered faces, a search twice as long from another seed found one lower by over 0.1 eV for 29 (18%), by 1.12 eV at most, and only a higher one for 25. It found one for 1 of the 2 that had none.", "In 14 random cases with no spin in the narrower cells, VASP's r²SCAN+rVV10 gave the saddles' heights over their two ends within 0.008 eV of this program's on average (1.0% of their mean size), and 0.04 eV at worst."], "search": "The learned potential PET-MAD relaxed 64 starts, and then 48 changes to the lowest. Some were set aside, as it bonded to a spectator (11 starts). Another learned potential relaxed the lowest again. DFT relaxed 5 of the proposed structures.", "reaction": "CH3(g) → CH3*", "its_energy_eV": {"covered": {"rev-vdW-DF2": -2.11, "r²SCAN+rVV10": -2.23, "optB88-vdW": -1.81, "RPBE": -0.73, "range": "1.50 eV, 87% of their mean size (0.42 eV without RPBE)", "signs": "agree"}, "clean": {"rev-vdW-DF2": -2.63, "r²SCAN+rVV10": -2.6, "optB88-vdW": -2.55, "RPBE": -2.11}}, "rise_from_the_clean_face_eV": {"rev-vdW-DF2": 0.51, "r²SCAN+rVV10": 0.37, "optB88-vdW": 0.74, "RPBE": 1.39, "range": "1.02 eV, 136% of their mean size (0.37 eV without RPBE)", "signs": "agree"}, "in_rev-vdW-DF2": {"bonded": "C to 2 Ru; H to 1 Ru", "bonded_on_the_clean_face": "C to 2 Ru; H to 1 Ru", "bonds_to_the_slab_Å": {"C1–Ru(s)": [2.11, 2.34], "H4–Ru(s)": [2.01]}, "own_bonds_Å": {"C1–H2": 1.1, "C1–H3": 1.1, "C1–H4": 1.14}, "bader_charge_e": -0.15, "bader_charges_e": {"C1": -0.32, "H2": 0.08, "H3": 0.08, "H4": 0.01}, "work_function_eV": {"the_layer_alone": 6.73, "with_it": 6.39}, "wavenumbers_cm-1": "178 225 328 440 551 676 1216 1267 1371 2558 2939 3040", "to_the_nearest_spectators_Å": ["H3–O(l) 2.51", "H2–O(l) 2.54", "H4–C(l) 2.57"], "structure_Å": "C1 0.00 0.00 1.67; H2 0.79 0.60 2.15; H3 -0.94 0.03 2.23; H4 0.44 -1.05 1.79; Ru(s) -0.19 1.09 -0.13; Ru(s) 0.08 -1.48 -0.15; O(l) -3.37 -0.56 2.10; O(l) 3.05 0.39 1.01; C(l) -0.85 -3.12 0.99"}, "run_times": ["a search for a fragment's layers with the learned potential PET-MAD (136 atoms): 5,752 s on 16 vCPUs (AMD EPYC).", "anneals by molecular dynamics, and relaxations with a learned potential, and not DFT (104 atoms): 30 s on one shared H100.", "relaxations with a learned potential, and not DFT, 2 runs (104 to 108 atoms): 1 to 5 s each on one shared H100.", "rev-vdW-DF2 relaxation of a slab in our DFT code, 10 runs (104 to 108 atoms): 155 to 1,257 s each on 16 vCPUs (AMD EPYC, Intel Xeon).", "rev-vdW-DF2 single point on a slab in our DFT code, with a search for lower electronic states, 4 runs (104 to 108 atoms): 49 to 602 s each on 16 vCPUs (AMD EPYC).", "a search for a fragment's poses with the learned potential PET-MAD (84 atoms): 162 s on 16 vCPUs (Intel Xeon).", "a search for a fragment's poses among spectators with the learned potential PET-MAD (108 atoms): 458 s on 16 vCPUs (AMD EPYC).", "r²SCAN+rVV10 single point on a slab in our DFT code, with a search for lower electronic states, 2 runs (104 to 108 atoms): 212 to 347 s each on 16 vCPUs (AMD EPYC, Intel Xeon).", "optB88-vdW single point on a slab in our DFT code, with a search for lower electronic states, 2 runs (104 to 108 atoms): 77 to 87 s each on 16 vCPUs (Intel Xeon).", "RPBE single point on a slab in our DFT code, with a search for lower electronic states, 2 runs (104 to 108 atoms): 60 to 83 s each on 16 vCPUs (AMD EPYC).", "rev-vdW-DF2 force constants of an adsorbate by finite differences in our DFT code (108 atoms): 487 s on 16 vCPUs (AMD EPYC)."]}